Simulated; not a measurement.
{"material": "bilayer CoI₂", "family": "bilayers of layered halides, oxides and other crystals", "design": {"layer": "CoI2"}, "joint": "bilayer CoI₂", "method": "Two layers in vacuum, at 0 K, with their atoms and lattice relaxed in r²SCAN+rVV10 (PAW, 500 eV, and 700 eV for the lattice). They are also pressed up to 1.2 Å closer and relaxed again, and the lower minimum is kept. Stiffnesses are those between the layers' centres of mass, with each plane of atoms free to move as a whole, and that for shear is the mean of two directions. The parted layers keep the joint's lattice. Where a crystal has two unlike gaps that alternate, only one is calculated. Band gaps are found on a k-mesh, where any spin–orbit shift is r²SCAN's, and any shift to HSE06 is interpolated from a mesh that may be coarser. Energies and forces have no spin–orbit coupling or dipole correction. No other stacking, magnetic order or charge-density wave is sought.", "check_against_measurements": {"summary": "The gap was compared with those of 43 bulk crystals (Crystallography Open Database), 36 of them with halogens outermost. On the 40 that gave a value it was 0.02 Å too wide on average, and 0.11 Å off in a change between two of them, against 1.0 Å for predicting none. Only three had gaps under 2 Å, which came out about 0.16 Å too narrow, and without them the error is 0.09 Å against 0.46. All but one had at most 8 atoms in a layer's cell, as only half of the list does. The comparison leaves out hydroxides, which are unchecked, and five layers with pnictogens outermost that had been compared earlier, one of which was 1.1 Å wider than its bulk crystal. The stiffnesses were compared with 13 crystals' each, nearly all from a bulk crystal's elastic constants or vibrations, which needn't be a bilayer's. A change in the shear stiffness was off by a factor of 2.3, against 2.7 for predicting none, and one in the normal stiffness by a factor of 2.6, which is no better than predicting none. Without that same pnictogen the factors are 1.5 and 1.9. The work of separation is unchecked.", "properties": {"gap between the layers": {"bar": "met", "least_change_taken_as_resolved": "0.35 Å"}}, "failed": {"normal stiffness": "an error in a change of 0.96 in the logarithm, against a bar of 0.25 and 0.88 for predicting no change"}}, "start": "The layers began as they lie in a crystal whose cell was measured, of space group 164 (the Crystallography Open Database's entry 9009100; Wyckoff, Crystal Structures, volume 1, 1963). Their gap began at 3.33 Å. Once relaxed, they were pressed 1.2 Å closer and relaxed again, which led to the same energy, within 0.002 J/m².", "spins": "The spins began parallel. In one layer as it began, they lower the cell's energy by 1.28 eV. The cell's moment is 6.00 μB.", "k_mesh": [16, 16], "values": {"normal_stiffness_GPa_per_nm": 37.8, "breathing_mode_per_cm": 23.9, "breathing_mode_share_of_rigid_motion": 1.0, "shear_stiffness_GPa_per_nm": 9.4, "shear_modes_per_cm": [11.9, 11.9], "gap_between_outermost_nuclei_angstrom": 3.543, "nearest_atoms": "I–I", "nearest_distance_angstrom": 4.23, "work_of_separation_J_per_m2": 0.219, "rigid_pull_angstrom_and_J_per_m2": [[-0.3595, 0.0365], [-0.1795, 0.0076], [0.0005, 0.0], [0.1805, 0.0055], [0.3605, 0.0185], [0.5405, 0.0352], [0.7205, 0.0532], [0.9005, 0.0711], [1.0805, 0.0878]], "one_layer_as_it_lies_in_the_joint": {"method": "HSE06 without spin–orbit coupling", "band_gap_eV": 2.65}, "bilayer": {"method": "r²SCAN+rVV10, as HSE06 gave no result, without spin–orbit coupling", "band_gap_eV": 0.97}}, "structure_before_relaxing": {"lattice_angstrom": [[3.96, 0.0, 0.0], [-1.98, 3.4295, 0.0], [0.0, 0.0, 25.92]], "symbols": ["Co", "I", "I", "Co", "I", "I"], "positions_angstrom": [[0.0, 0.0, 9.635], [1.98, 1.143, 7.972], [0.0, 2.286, 11.297], [0.0, 0.0, 16.285], [1.98, 1.143, 14.622], [0.0, 2.286, 17.947]], "layer": [0, 0, 0, 1, 1, 1]}, "structure": {"lattice_angstrom": [[4.0127, 0.0, 0.0], [-2.0064, 3.4751, 0.0], [0.0, 0.0, 25.92]], "symbols": ["Co", "I", "I", "Co", "I", "I"], "positions_angstrom": [[0.0, 0.0, 9.64], [2.006, 1.158, 8.091], [0.0, 2.317, 11.188], [0.0, 0.0, 16.279], [2.006, 1.158, 14.731], [0.0, 2.317, 17.828]], "layer": [0, 0, 0, 1, 1, 1]}, "run_times": ["r²SCAN+rVV10 single points (3 atoms): 9 s on 4 vCPUs (AMD EPYC).", "r²SCAN+rVV10 single points (3 atoms): 10 s on 16 vCPUs (AMD EPYC).", "r²SCAN+rVV10 relaxation of the lattice in the DFT code, 2 runs (6 atoms): 65 to 97 s each on 16 vCPUs (AMD EPYC).", "r²SCAN+rVV10 relaxation, 3 runs (3 to 6 atoms): 9 to 16 s each on 16 vCPUs (AMD EPYC).", "r²SCAN+rVV10 single points, 13 runs (6 atoms): 20 to 313 s each on 16 vCPUs (AMD EPYC).", "r²SCAN+rVV10 band edges, 4 runs (3 to 6 atoms): 11 to 29 s each on 16 vCPUs (AMD EPYC).", "HSE06 band edges (3 atoms): 153 s on 16 vCPUs (AMD EPYC).", "a step, with no result: 272 s on 16 vCPUs (AMD EPYC)."]}